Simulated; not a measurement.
{"formula": "Gd4GaSbS9", "space_group": "Aea2", "property": "effective masses", "method": {"name": "r²SCAN without spin–orbit coupling or phonons, as the bare bands' conductivity masses, averaged over each edge's carriers at 300 K", "program": "The DFT code and BoltzTraP2 26.3.1"}, "notes": ["A carrier's mass is the harmonic mean over directions.", "The distance to the next band is the least at one k-point, among the states within 0.1 eV of the edge.", "Spin–orbit coupling on its heavy atoms can change the masses markedly.", "The moments are held in their order, which a real crystal may have lost at 300 K. Another order, even of nearly the same energy, can halve or double a heavy mass.", "Coordinates of k are in the reciprocal axes of the conventional cell.", "The remaining notes are on the crystal's structure and ground state.", "The gap in r²SCAN is typically 20 to 30% too narrow, by our tests.", "r²SCAN can choose the wrong magnetic order, or give one to a crystal that really has none."], "caution": "Some of these results are doubtful; see the notes after them.", "values": {"electron_mass_mₑ": 6.3, "electron_masses_by_direction_mₑ": {"along b": 4.9, "along c": 5.7, "along a": 10}, "electron_density_of_states_mass_mₑ": 3.9, "effective_density_of_conduction_states_at_300_K_per_cm3": 1.9e+20, "conduction_bottom_at": "zone-boundary point k = (0, 0, 1)", "distance_to_the_next_conduction_band_of_its_spin_eV": 0.0, "hole_mass_mₑ": 3.3, "hole_masses_by_direction_mₑ": {"along a": 2.2, "along b": 3.0, "along c": 8.2}, "hole_density_of_states_mass_mₑ": 5.2, "effective_density_of_valence_states_at_300_K_per_cm3": 3e+20, "valence_top_at": "near k = (0.36, 0.02, 0)", "distance_to_the_next_valence_band_of_its_spin_eV": 0.0}, "structure": {"cell": {"a": 13.603, "b": 13.979, "c": 14.227}, "sites": [["Gd", "8b", 0.0995, 0.1719, 0], ["Gd", "8b", 0.1041, 0.1102, 0.4509], ["Gd", "8b", 0.185, 0.1661, 0.718], ["Gd", "8b", 0.1878, 0.3906, 0.4909], ["Ga", "8b", 0.0909, 0.3951, 0.227], ["Sb", "8b", 0.1141, 0.4213, 0.7633], ["S", "4a", 0, 0, 0.0069], ["S", "4a", 0, 0, 0.6359], ["S", "8b", 0.011, 0.1925, 0.8198], ["S", "8b", 0.0697, 0.2536, 0.5747], ["S", "8b", 0.0812, 0.0936, 0.2543], ["S", "8b", 0.0997, 0.4097, 0.935], ["S", "8b", 0.1882, 0.3019, 0.1324], ["S", "8b", 0.1977, 0.4865, 0.3143], ["S", "8b", 0.2451, 0.2326, 0.3861], ["S", "8b", 0.247, 0.0581, 0.0702]], "relaxed_in": "r²SCAN", "starting_structure": "a measured one from the Crystallography Open Database"}, "ground_state": {"method": "r²SCAN", "program": "dft", "energy_above_hull_meV_per_atom": 0, "magnetic_order": "antiferromagnetic", "kind_of_order_is_decided_in_this_method": false}, "notes_on_the_results": {"notes": ["The remaining notes are on the crystal's structure and ground state.", "The magnetic order is undecided, since the lowest states are too close to rank with confidence."], "on_the_method": {"known_error": "We have no test on magnets or on bands as narrow as its electrons' and holes', whose masses depend strongly on the functional, and whose real carriers often hop as small polarons."}}, "run_times": {"this_property": ["r²SCAN single point with band energies, 14 runs (60 atoms, 32 k-points, spin-polarised): from 99 s (bands at 14 k-points) to 26 min (bands at 108 k-points) on 16 vCPUs, summing to 2.9 h.", "BoltzTraP2, band interpolation and Boltzmann transport (60 atoms, 104 bands, 354 irreducible k-points): 22 s on 4 vCPUs (AMD EPYC).", "Together these used 46 vCPU-hours."]}}